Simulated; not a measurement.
{"formula": "KAl3(SO4)2(OH)6", "space_group": "R-3m", "property": "sound speeds, the Debye temperature, and rough estimates of the thermal conductivity", "method": {"name": "Christoffel's equation for sound, starting from the crystal as relaxed in vdW-DF3-opt2", "program": "VASP 6.6.1", "run_in": "vdW-DF3-opt2", "by_quantity": ["Debye temperature, longitudinal speed of sound, transverse speed of sound: vdW-DF3-opt2, from the elastic constants"], "in_general": "The elastic constants, from strained cells in the ground state's own method, give the speeds and the Debye temperature. Cahill's model gives the conductivity of a glass, and Slack's formula a rough one for the crystal, with no scattering calculated and the anharmonicity guessed from Poisson's ratio. In our test on 51 measured crystals, with r²SCAN's elastic constants, Slack's was typically off by a factor of 2.6, either way. The ground state's own program gives the stresses. Our own scripts fit the elastic constants to them, and apply the published formulas."}, "structure": {"cell": {"a": 7.01, "c": 17.072}, "sites": [["K", "3a", 0, 0, 0], ["Al", "9d", 0.5, 0, 0.5], ["H", "18h", 0.1355, 0.8645, 0.5539], ["S", "6c", 0, 0, 0.3059], ["O", "6c", 0, 0, 0.3923], ["O", "18h", 0.116, 0.884, 0.7237], ["O", "18h", 0.1263, 0.8737, 0.1399]], "relaxed_in": "vdW-DF3-opt2", "starting_structure": "a measured one from the Crystallography Open Database"}, "values": {"longitudinal_sound_speed_of_a_polycrystal_in_km/s": 7.03, "shear_sound_speed_of_a_polycrystal_in_km/s": 4.38, "Debye_mean_of_the_sound_speeds_in_km/s": 4.74, "highest_sound_speed_in_any_direction_in_km/s": 8.2, "lowest_sound_speed_in_any_direction_in_km/s": 3.85, "acoustic_impedance_of_a_polycrystal_in_MRayl": 20.0, "Debye_temperature_from_the_elastic_constants_in_K": 671, "least_lattice_thermal_conductivity_at_300_K_by_Cahill's_model_in_W/(m_K)": 1.52, "lattice_thermal_conductivity_at_300_K_by_Slack's_formula_in_W/(m_K)": 8.5}, "notes_on_the_results": {"notes": ["Sound, from the elastic constants by VASP's vdW-DF3-opt2: in a polycrystal 7.03 km/s lengthwise and 4.38 in shear, from a bulk modulus of 67.7 GPa, a shear modulus of 54.4 GPa and a density of 2.84 g/cm³. Its acoustic impedance is 20.0 MRayl.", "The three waves' speeds in km/s are 8.18, 5.01 and 4.11 along a; 5.22, 4.15 and 4.15 along c. Over all directions they range from 3.85 to 8.20.", "Debye temperature: 671 K, from a mean speed of 4.74 km/s, which is over the single crystal's directions and weights the slowest waves most.", "Cahill's model gives 1.52 W/(m K) at 300 K for the conductivity that its lattice would have as a glass, which is roughly the least that it could have.", "Slack's formula gives 8.5 W/(m K) at 300 K, for 26 atoms in the primitive cell and a Grüneisen parameter of 1.22, which is only guessed from Poisson's ratio, 0.18. No scattering of phonons was calculated."]}, "run_times": {"this_calculation": ["The learned potential PET-OMat, finite-difference Hessian to precondition DFT's relaxation, 5 runs (26 atoms): 11 to 15 s each on 4 vCPUs (AMD EPYC), summing to 62 s.", "VASP, vdW-DF3-opt2 relaxation in a fixed cell for the elastic constants, 5 runs (26 atoms, 80 k-points): from 2.4 min (2 steps) to 7.0 min (4 steps) on 32 vCPUs, summing to 23 min.", "Together these used 12 vCPU-hours."]}}